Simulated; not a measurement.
{"formula": "Tl2ScPaTe4", "space_group": "P2/m", "property": "electric field gradients and quadrupole couplings", "method": {"name": "r²SCAN+rVV10", "program": "dft", "known_error": "In our tests on 74 crystals, none a known magnet or with a U, 83 quadrupole couplings lay typically 10% from the measured ones, but small ones can be far off, and in four salts with nearly degenerate d orbitals Fe's Mössbauer splittings were mostly 1.6 to 3 times too large."}, "notes": ["The gradients are for atoms at rest. Vzz is the tensor's principal value of largest size. A coupling is the size of eQVzz/h, for the isotope's tabulated quadrupole moment Q (Stone, IAEA, INDC(NDS)-0833, 2021). A site's number counts its element's sites in the structure's order.", "Spin–orbit coupling is left out, which can move the gradients at and beside Tl, Pa and Te. In our tests it moved some heavy elements' by next to nothing, and Bi's in Bi₂Se₃ by over half.", "We haven't compared a gradient at Tl1 and Tl2 with measurement, so the known error doesn't cover it.", "The gradients are those of the magnetic state, whose order, uneven filling of the orbitals or slight distortion can give a site a gradient or an asymmetry that the structure's symmetry forbids. Where it makes a site's atoms differ, the largest is given. An NQR line leaves out the hyperfine field of that order, which would split it.", "The remaining notes are on the crystal's structure and ground state.", "Few compounds of Pa have been made, so a missing competing phase is likelier than usual.", "A partly filled 5f shell has several states in r²SCAN, and a calculation can end in one that is up to 0.1 eV per atom above the lowest, with another gap and another ranking of the magnetic orders. In our tests, r²SCAN's volumes for metals with moments on uranium, plutonium or americium ran from 6% too small to 15% too large.", "The ground state's moments on protactinium are the spins alone, without the orbital moments that spin–orbit coupling brings. The real moments on protactinium, and their order, may be quite different, and in many such metals they vanish.", "DFT can miss strong correlation in the 5f bands of protactinium, so the real states at the Fermi level may be quite different.", "r²SCAN+rVV10 can give a metal moments that are too large, or that the real one lacks, and can choose the wrong order."], "caution": "Some of these results are doubtful; see the notes after them.", "structure": {"cell": {"a": 7.498, "b": 4.241, "c": 8.586, "beta": 106.02}, "sites": [["Tl", "1a", 0, 0, 0], ["Tl", "1e", 0.5, 0.5, 0], ["Sc", "1f", 0, 0.5, 0.5], ["Pa", "1g", 0.5, 0, 0.5], ["Te", "2m", 0.2233, 0, 0.7085], ["Te", "2n", 0.2475, 0.5, 0.2807]], "relaxed_in": "r²SCAN+rVV10", "starting_structure": "a calculated one from the Alexandria database"}, "values": {"sites": {"Tl1": {"Vzz_1e21_V_per_m2": -4.22, "asymmetry": 0.8}, "Tl2": {"Vzz_1e21_V_per_m2": 2.72, "asymmetry": 0.58}, "Sc": {"Vzz_1e21_V_per_m2": -0.58, "asymmetry": 0.29, "Vzz_axis": "at 58° to its shortest bond (to Te)", "isotope": "45Sc", "quadrupole_coupling_size_MHz": 3.09, "highest_NQR_line_MHz": 0.656}, "Pa": {"Vzz_1e21_V_per_m2": null}, "Te1": {"Vzz_1e21_V_per_m2": 6.25, "asymmetry": 0.98}, "Te2": {"Vzz_1e21_V_per_m2": 7.9, "asymmetry": 0.42}}}, "ground_state": {"method": "r²SCAN+rVV10", "program": "dft", "energy_above_hull_meV_per_atom": 37, "magnetic_order": "ferromagnetic", "kind_of_order_is_decided_in_this_method": false}, "notes_on_the_results": {"notes": ["In 10²¹ V/m², Vzz comes out as +8.32 (asymmetry 0.67) at Pa. That isn't given as a value, since the f shell may be partly filled, and this calculation can't be relied on for which of its orbitals are filled.", "At Tl1, Tl2, Te1 and Te2, a coarser mesh of k-points may change the gradient by up to a quarter, or by 0.04 × 10²¹ V/m² where it is small.", "Where the asymmetry is near 1, Vzz's sign and axis say little.", "The remaining notes are on the crystal's structure and ground state.", "The magnetic order is undecided, since the lowest states are too close to rank with confidence.", "Spin–orbit coupling takes the ground state's density of states at the Fermi level from 0.33 to 0.45 per eV per atom."]}, "run_times": {"this_property": ["r²SCAN+rVV10 single point with electric field gradients, 2 runs (8 atoms, spin-polarised): 2.8 min (756 k-points) and 3.9 min (1,540 k-points) on 16 vCPUs (Intel Xeon)."]}}